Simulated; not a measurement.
{"film": "amorphous InGaZnO₄ (cooled at 270 K/ps)", "defect": "one F in place of an O", "series": "F atoms in place of O in amorphous InGaZnO₄ (cooled at 270 K/ps), from site to site", "method": "Plane-wave PAW DFT in our DFT code, at the one k-point (¼, ¼, ¼) and at the film's own fixed lattice. r²SCAN found the structures, with the middle of a smooth cutoff at 330 eV in the searches and then at 540 eV. HSE06, DD-PBE0 and HISS are single points at those structures, at 510 eV. DD-PBE0 has 1/ε∞ = 0.279 of exact exchange, by the film's calculated ε∞, and HISS is a double range-separated hybrid. An even number of electrons was relaxed without spin, and then tested for a lower magnetic state in r²SCAN, but not in the hybrids. \"HSE06, relaxed\" is no single point, but has each structure converged again in HSE06. At each charge DFT relaxed starting structures about the site. Where a first round of those gave a form of the wanted sort, with an even number of electrons, a learned potential proposed more. The lowest form of that sort was taken, which needn't be the lowest in the cell. Where hops were searched, it then settled, step by step, into any lower minimum that it reaches with its charge kept, either over less than 0.2 eV or, if that minimum is no hop away, by a way no higher than its lowest hop. The film wasn't annealed about it. At +1 it's the ion F⁻ at the chosen O's site, or within 2.5 Å of it. At −1, r²SCAN searched for a form that traps two further electrons on metals, of which one lies within 4.2 Å of that site or of the ion. Where there is none, or the level (+1/−1) lies over the conduction edge, it's a shallow donor as far as this search shows, and any such trap is at most metastable. Its starts had the ion at or beside its site, so that form and level are for an ion that has had no time to diffuse away. Parting into a neutral vacancy and a distant ion is often lower, and is estimated apart, where both were calculated. That adds the vacancy's formation energy to that of the added ion that is its cell's lowest in r²SCAN, with no interaction or barrier. Charge 0 wasn't searched, since all three traps of one electron that we tested gave it to the band in a larger cell. A formation energy has the Fermi level at the same method's conduction edge, counts F from ½F₂ and O from ½O₂ at rest, and has Kumagai and Oba's correction for a charge's images. A level (q/q′) is the Fermi level at which those charges' lowest forms tie. Unless they say otherwise, levels are counted from the same method's conduction edge in the perfect cell, with its atoms at rest, so a positive one is in the band. The valence edge is that cell's highest filled level, and a level under it means that the holes would rather be in the band. Two charges' forms may lie at different places, and what is calculated from both then includes the energy of that move. The edges are from a 2×2×2 mesh through Γ. Electrons that spread over more than a quarter of the atoms are the band's, and give no value. Atoms' charges and spins, lengths and harmonic wavenumbers are r²SCAN's, the last with all but the defect's own atoms held. A free energy adds the ideal gases, those atoms' modes and an O₂'s spin states, less the chosen O's three modes for each O of the film that those atoms include or replace, and no other change in the film's vibrations or edges. To see whether the glass itself had relaxed, each of r²SCAN's forms was undone and relaxed, which can miss a gain. A form one hop away wasn't, and may include one. It's the end of a hop that was recorded, and others may end lower. In, Ga and Zn count as bonded to O, F or N within 2.65, 2.35 and 2.5 Å, and to Cl within 0.35 more. Two anions are bonded within 2.1 Å, or 2.3 with Cl. A metal's count of O leaves out an added O₂. Its bond to O is broken or made if it passes that length by 0.15 Å on both sides. Coordinates are in Å from the middle of the defect's anions, or from the O that has most of a lone hole, as are a form's distances to the chosen site and to other forms. The film's change leaves out any atom that is added or taken out, with its bonds.", "film's_making": "The film is modelled by 8 cubic, periodic and stoichiometric cells of 168 atoms, with no surface and no hydrogen of their own. A learned potential cooled each from a melt, at 270 K/ps from 1,900 to 700 K, at no pressure. r²SCAN relaxed the cells to zero pressure, though a cube keeps a shear stress of about 1 GPa, and aged them: it put a vacancy (neutral, and +2) or a proton at each O, or a hydride beside each metal atom, relaxed, undid that and relaxed again, and kept any form that was over 0.04 eV lower with no O–O or metal–metal bond. A wider search can still find lower ones. A sputtered or ALD film isn't made so, and its structure may differ.", "known_errors": "At 30 sites of ten such defects in three compositions, r²SCAN's search was repeated with up to twice the starts and other random shakes. Of their 55 forms, 51 kept their energy within 0.05 eV. The other four differed by 0.3 to 0.5 eV (20 to 35% of r²SCAN's mean gap), two each way, so a search can miss a lower form. The two that fell were among the five traps beside F or Cl, so the level (+1/−1) may well be too high, there by 0.15 eV. In cells four times as large, relaxed again in r²SCAN at the lower cutoff and with no new search, 55 formation energies moved by 0.13 eV, and 39 levels by 0.12 (root mean squares; both about 9% of that gap). Those of charged added O, of two holes and of two trapped electrons moved by up to 0.5. At the same structures, 16 r²SCAN levels differed in VASP by 0.04 eV, and 47 formation energies by 0.08 (root mean squares; 3 and 6% of that gap). From each method's conduction edge, 27 two-electron levels of added O, and of N, F or Cl in an O's place, lay on average 0.60 eV higher in r²SCAN than in the RPA with G₀W₀'s edge, and 0.42 higher in HSE06 (20 and 14% of G₀W₀'s gap). DD-PBE0's and HISS's differed from the RPA's by 2 and 4% of it (root mean squares).", "lab_check": "No energy or level of this defect in an amorphous film was compared with a measurement, so those and their trends with composition are unchecked. In crystals, the enthalpies of making ZnF₂ and GaF₃ from their metals' oxides and F₂, with O₂ given off, were compared with measured ones, at 298 K and with r²SCAN's harmonic modes. HSE06's were 2.5% off (0.05 eV for each F; a root mean square), within our bar of 0.2 eV, r²SCAN's and DD-PBE0's 3%, and HISS's 6%. In crystalline In₂O₃ and ZnO, r²SCAN's search found no form that traps further electrons. That agrees with measured films of In₂O₃ and (Mg,Zn)O, in which F is a shallow donor, though most of their F gives no carrier. HSE06's gap of amorphous InGaZnO₄ is 21% under measured ones, and DD-PBE0's and HISS's are 8 to 9% over.", "cell": {"atoms": "In24 Ga24 Zn24 O96", "side_Å": 12.91, "film's_density_g/cm³": 5.75}, "site": "cell 5, site 145 (In2Ga), an O that was chosen at random, apart from its cell's others, though its defect then led to a lower form of the cell", "that_O_in_the_perfect_film": {"its_metals_(and_how_many_O_each_has)": "Ga at 1.80 Å (4 O), In at 2.16 Å (6 O), In at 2.17 Å (5 O)", "Bader_charge_e": -1.32, "electron's_potential_energy_over_the_mean_at_O_eV": -0.06, "atoms_within_3.5_Å_of_it_xyz": "O 0.00 0.00 0.00; Ga 0.01 1.80 -0.01; In 1.03 -1.35 -1.34; In 0.97 -0.64 1.83; O 1.19 -2.33 0.57; O -0.33 0.75 2.77; O -0.03 2.30 -1.82; O 2.79 -0.12 -1.23; O 1.60 2.56 0.56; O -1.41 2.92 0.42; O -0.47 -1.93 2.62; O -0.39 -2.48 -2.29; O 0.98 -0.07 -3.29; Zn -0.54 -3.26 1.04; Ga -0.43 1.23 -3.24"}, "cell's_gap_eV": {"r²SCAN": 1.17, "HSE06": 2.3, "DD-PBE0": 3.28, "HISS": 3.19, "HSE06, relaxed": 2.39}, "calculated_static_permittivity_in_the_correction": 12.3, "charges": [{"charge": "+1", "starting_structures": "26", "it_is": "a fluoride ion", "its_anions": [{"atom": "F", "its_metals_(and_how_many_O_each_has)": "In at 2.08 Å (4 O), In at 2.21 Å (5 O)", "Bader_charge_e": -0.79}], "from_the_chosen_site_Å": 1.39, "film's_change": {"furthest_move": "O by 1.25 Å", "move_over_0.5_Å": "4 O, 1 In, 1 Ga and 3 Zn", "bonds_broken": "3 In–O, 3 Ga–O and 2 Zn–O", "bonds_made": "2 In–O, 2 Ga–O and 1 Zn–O"}, "atoms_within_3.5_Å_xyz": "F 0.00 0.00 0.00; In -1.86 0.28 -0.89; In 1.92 -0.88 -0.64; O 0.46 1.12 2.32; O 0.61 -2.03 -1.77; Ga 0.89 2.43 1.13; O 0.84 2.60 -0.77; O 1.99 -1.56 1.44; O -0.81 0.54 -2.78; Ga 0.50 1.79 -2.38; Zn 0.47 -2.78 1.49; O -2.04 2.33 -0.80; O -1.17 -2.95 0.57; O 1.88 0.48 -2.58; Zn -0.79 -0.01 3.33; O -2.49 -1.48 -1.89", "its_own_atoms'_wavenumbers_cm⁻¹": [414, 283, 149], "formation_energy_eV": {"r²SCAN": -1.13, "HSE06": -0.78, "DD-PBE0": -0.35, "HISS": -0.29, "HSE06, relaxed": -0.75}, "of_which_the_images'_correction_in_r²SCAN_eV": 0.1, "to_add_for_a_free_energy_eV": {"against": "1 bar of F₂ and 0.2 bar of O₂"}}, {"charge": "−1", "starting_structures": "41, of which 17 shared their charge with a band, or had no bond to hold it", "it_is": "a fluoride ion, with two electrons trapped near it", "its_anions": [{"atom": "F", "its_metals_(and_how_many_O_each_has)": "Ga at 1.90 Å (4 O), In at 2.26 Å (5 O), In at 2.27 Å (4 O)", "Bader_charge_e": -0.82}], "trapped_electrons": {"of_the_highest_filled_level": "In with 4 O has 32% (and gains 0.85 e)"}, "from_the_chosen_site_Å": 0.27, "film's_change": {"furthest_move": "In by 1.07 Å", "move_over_0.5_Å": "2 In and 1 Zn", "bonds_broken": "2 In–O and 1 Zn–O", "bonds_made": "1 In–O, 1 Ga–O and 1 Zn–O"}, "atoms_within_3.5_Å_xyz": "F 0.00 0.00 0.00; Ga -0.29 1.83 0.38; In 0.81 -1.53 -1.46; In 0.89 -0.78 1.94; O -0.50 0.88 2.34; O 0.89 -2.35 0.53; O -0.39 2.13 -1.56; O 2.42 -0.20 -1.32; O 1.40 2.52 0.62; In -2.89 -0.38 -1.21; O -0.67 -1.87 2.65; O 0.60 -0.07 -3.29; O 2.76 0.04 1.93; In 3.12 1.39 0.01; Ga -0.82 1.24 -3.10; Zn -2.10 -0.51 2.68; O -1.74 2.97 0.59", "its_own_atoms'_wavenumbers_cm⁻¹": [460, 311, 160], "trapped_electrons'_Kohn–Sham_level_from_the_conduction_edge_eV": {"r²SCAN": 0.06, "HSE06": -0.32, "DD-PBE0": -1.1, "HISS": -0.59, "HSE06, relaxed": -0.54}, "formation_energy_eV": {"r²SCAN": 0.11, "HSE06": 0.1, "DD-PBE0": -0.23, "HISS": 0.14, "HSE06, relaxed": 0.05}, "of_which_the_images'_correction_in_r²SCAN_eV": 0.04, "to_add_for_a_free_energy_eV": {"against": "1 bar of F₂ and 0.2 bar of O₂", "100 °C": -0.06}}], "between_the_charges'_forms_in_r²SCAN_Å": {"+1 and −1": 1.6}, "levels_from_the_conduction_edge_eV": {"(+1/−1)": {"r²SCAN": 0.62, "HSE06": 0.44, "DD-PBE0": 0.06, "HISS": 0.21, "HSE06, relaxed": 0.4}}, "stablest_of_these_charges_at_the_conduction_edge,_before_any_hop": {"r²SCAN": "+1", "HSE06": "+1", "DD-PBE0": "+1", "HISS": "+1", "HSE06, relaxed": "+1"}, "those_methods_agree_on_it": true, "notes": ["Adding this defect and undoing it lowered the cell by 1.30 eV in r²SCAN, so the search began again from the lower cell, in which the chosen O may have moved, and all values are counted from that.", "At charge +1, this is the form into which it settled while its hops were searched, 0.39 eV under the first search's lowest in r²SCAN. ", "At charge +1, the film doesn't go back once the defect is undone, but in r²SCAN stays 0.25 eV over where it began.", "At charge −1, in r²SCAN, the highest filled level lies over the conduction edge or within 0.3 eV of it, so in a larger cell the band may take its electrons.", "In r²SCAN, HSE06, DD-PBE0, HISS and relaxed HSE06 it's a shallow donor here, unless the ion can leave its site behind, and this form at −1 is at most metastable."], "note_on_the_runs": "A run of rough relaxations has up to four, with the time of all and the steps of the longest.", "run_times": ["rough r²SCAN relaxations of a search, in our DFT code, 100 runs (168 atoms): 55 to 3,119 s each on 4 vCPUs (AMD EPYC, Intel Xeon).", "relaxations with a learned potential, and not DFT, 3 runs (168 atoms): 7 to 8 s each on one shared H100.", "r²SCAN relaxation and single point, in our DFT code, 7 runs (168 atoms): 162 to 578 s each on 8 vCPUs (AMD EPYC, Intel Xeon).", "single points in HSE06, DD-PBE0, HISS, with the search for lower states, in our DFT code, 4 runs (168 atoms): 39 to 68 s each on one H100.", "HSE06 relaxation and single point, in our DFT code, 4 runs (168 atoms): 24 to 25 s each on one H100.", "r²SCAN force constants by finite differences, in our DFT code, 4 runs (168 atoms): 247 to 589 s each on 8 vCPUs (Intel Xeon).", "the molecule F₂ in each method, with its modes, in our DFT code (2 atoms): 166 s on 8 vCPUs (AMD EPYC).", "the molecule O₂ in each method, in our DFT code (2 atoms): 69 s on one H200.", "rough r²SCAN relaxations of a search, in our DFT code (168 atoms): 64 s on 8 vCPUs (AMD EPYC).", "single points in r²SCAN, HSE06, DD-PBE0, HISS, with the search for lower states, in our DFT code (168 atoms): 154 s on one H100.", "single points in HSE06, with the search for lower states, in our DFT code (168 atoms): 40 s on one H100."]}